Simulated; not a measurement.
{"formula": "V2PdPt3", "space_group": "Pmm2", "property": "magnetic moments under pressure", "method": {"name": "r²SCAN, from cells of slightly less and more volume with the shape and atoms relaxed, at 0 K", "program": "dft", "known_error": "In our tests of r²SCAN on three strongly magnetic metals, the net moment's fall with pressure was within 12% of the measured one in two of them, but three times too small in YFe₂, and in 29 crystals whose d ln m/d ln V was 1 or more, another meta-GGA found no magnetic order in half, and typically differed by a factor of two in the rest."}, "notes": ["r²SCAN can give V, Cr or Mn moments that are too large, or that the real metal lacks, and may then make it far too soft. In one test, on ten metals in which a third or more of the atoms were of those elements and had at least 1 μB, three bulk moduli were 24 to 43% below the measured ones, and the rest within 18%.", "The values leave out spin–orbit coupling.", "The remaining notes are on the crystal's structure and ground state.", "r²SCAN can give a metal moments that are too large, or that the real one lacks, and can choose the wrong order."], "values": {"log_moment_slope_with_log_volume": 4.07, "hydrostatic_bulk_modulus_GPa": 221}, "structure": {"cell": {"a": 2.731, "b": 3.822, "c": 8.335}, "sites": [["V", "1a", 0, 0, 0], ["V", "1d", 0.5, 0.5, 0.4995], ["Pd", "1a", 0, 0, 0.6648], ["Pt", "1a", 0, 0, 0.3422], ["Pt", "1d", 0.5, 0.5, 0.1624], ["Pt", "1d", 0.5, 0.5, 0.836]], "relaxed_in": "r²SCAN", "starting_structure": "a calculated one from the Open Quantum Materials Database"}, "ground_state": {"method": "r²SCAN", "program": "dft", "energy_above_hull_meV_per_atom": 5, "magnetic_order": "antiferromagnetic"}, "notes_on_the_results": {"notes": ["With 2% less and more volume (steps of 0.02 in ln V), and the shape and atoms relaxed, in the same magnetic order, the pressure changes by +4.66 and −4.19 GPa, which is a bulk modulus of 221 GPa. Each 1% of volume changes a by 0.35%, b by 0.30% and c by 0.35%.", "The integral of the spin density's size, which is 0.50 μB per atom, changes by −8.32% when squeezed and by +7.97% when stretched, so d ln m/d ln V is 4.07."]}, "run_times": {"this_property": ["r²SCAN relaxation in a fixed cell, 9 runs (12 atoms, 486 k-points, spin-polarised): from 87 s (1 step) to 5.2 min (3 steps) on 16 vCPUs (Intel Xeon), summing to 25 min."]}}